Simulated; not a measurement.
{"formula": "Ba3Sr(C2O4)4", "space_group": "P1", "property": "orbital make-up of the electronic states", "method": {"name": "r²SCAN, with Löwdin's projections of the states", "program": "our DFT code", "known_error": "In our tests on 61 crystals, our DFT code and VASP agreed within 0.05 eV on a centre and 1 point on a share nine times in ten, but another choice of orbitals often changes a share by 10 to 60% of itself, and typically moves a centre by 0.1 eV, or by 0.3 for an early metal's d and 0.7 for a metal's p."}, "notes": ["Our DFT code projects the states on free atoms' orbitals, made orthogonal by Löwdin's method, and our own script averages over energy, so counts and shares are approximate.", "A shell's centre is the mean energy of the middle 80% of its filled states, over all its element's atoms, and its marks are the means around their 10% and 90% points. Its count includes its share of the bonds, so a formally empty shell has one too.", "Energies are from the valence-band top, and states are counted down to −12 eV, or −17 for Ba 5p. A shell may have gaps between its marks, so its centre is a mean and needn't be a level. Weight in a distant band can pull a mark far out, and the centre too.", "The shares of the highest filled and the lowest empty state are means over any states that are degenerate with them. Those within 0.3 eV can differ, since a flatter band nearby can outweigh that state.", "The rest of the states lies in shells that aren't named, such as most elements' outer s, or in no orbital, as between the atoms. Most metals' empty p shells aren't projected on, so their neighbours' counts and shares take in part of that weight.", "The empty d shells of Ba and Sr are projected on for the shares, and not for the counts.", "The d shells of Ba and Sr are wide enough to take in part of the neighbours' states, so their weight in the filled states can be too high.", "These states are calculated without spin–orbit coupling, which would split Ba 5p.", "The remaining notes are on the crystal's structure and ground state.", "The gap in r²SCAN is typically 20 to 30% too narrow, by our tests."], "caution": "Some of these results are doubtful; see the notes after them.", "values": {"filled_shells": {"Ba 5p": {"electrons_per_atom": 6.0, "centre_eV": -10.41, "lower_mark_eV": -10.8, "upper_mark_eV": -8.4}, "C 2p": {"electrons_per_atom": 1.8, "centre_eV": -6.17, "lower_mark_eV": -10.3, "upper_mark_eV": -2.8}, "O 2p": {"electrons_per_atom": 4.8, "centre_eV": -3.03, "lower_mark_eV": -6.8, "upper_mark_eV": -0.3}}, "shares_within_0.3_eV_of_the_valence_band_top_percent": {"O 2p": 85, "C 2p": 7, "Ba 5d": 2, "Sr 4d": 1, "the rest": 6}, "shares_within_0.3_eV_of_the_conduction_band_bottom_percent": {"C 2p": 47, "O 2p": 44, "Ba 5d": 4, "Sr 4d": 1, "the rest": 4}, "shares_of_the_highest_filled_state_percent": {"O 2p": 80, "C 2p": 10, "Ba 5d": 1, "Sr 4d": 1, "the rest": 8}, "shares_of_the_lowest_empty_state_percent": {"C 2p": 47, "O 2p": 42, "Ba 5d": 5, "Sr 4d": 1, "the rest": 5}}, "structure": {"cell": {"a": 6.223, "b": 6.96, "c": 10.628, "alpha": 108.88, "beta": 91.35, "gamma": 107.7}, "sites": [["Ba", "1a", 0, 0, 0], ["Ba", "1a", 0.1799, 0.4927, 0.6781], ["Ba", "1a", 0.6821, 0.5054, 0.185], ["Sr", "1a", 0.5057, 0.9982, 0.5067], ["C", "1a", 0.2072, 0.2401, 0.3437], ["C", "1a", 0.2861, 0.7612, 0.1603], ["C", "1a", 0.4074, 0.7582, 0.0325], ["C", "1a", 0.464, 0.2365, 0.8362], ["C", "1a", 0.7194, 0.2521, 0.8383], ["C", "1a", 0.7753, 0.7434, 0.6468], ["C", "1a", 0.9134, 0.768, 0.5286], ["C", "1a", 0.9523, 0.2337, 0.3415], ["O", "1a", 0.088, 0.7693, 0.1547], ["O", "1a", 0.107, 0.748, 0.5318], ["O", "1a", 0.2957, 0.2453, 0.2396], ["O", "1a", 0.3029, 0.7788, 0.9377], ["O", "1a", 0.3027, 0.2411, 0.4494], ["O", "1a", 0.359, 0.2018, 0.7244], ["O", "1a", 0.3836, 0.2604, 0.9451], ["O", "1a", 0.3972, 0.7544, 0.2581], ["O", "1a", 0.5788, 0.7562, 0.6386], ["O", "1a", 0.5993, 0.7351, 0.0334], ["O", "1a", 0.7966, 0.224, 0.7282], ["O", "1a", 0.8148, 0.8035, 0.4383], ["O", "1a", 0.8282, 0.2907, 0.9496], ["O", "1a", 0.8533, 0.2123, 0.231], ["O", "1a", 0.8673, 0.2525, 0.4488], ["O", "1a", 0.8698, 0.7125, 0.7407]], "relaxed_in": "r²SCAN", "starting_structure": "a calculated one from the Alexandria database"}, "ground_state": {"method": "r²SCAN", "program": "our DFT code", "energy_above_hull_meV_per_atom": 85, "magnetic_order": "none"}, "notes_on_the_results": {"notes": ["What a shell has below the lowest energy that is counted, as in the 2s bands of N, O and F, is left out, so its count can be short. That limit may run through a band here, so the marks and centres of C 2p may depend on it.", "The highest energy at which Ba 5p holds most of the states is −10.31 eV, and the next band begins 0.05 eV above that."]}, "run_times": {"this_property": ["Our DFT code, r²SCAN single point with density of states, 2 runs (28 atoms, 60 k-points, 540-point k-mesh for the density of states): 2.1 to 3.0 min each on 16 vCPUs (AMD EPYC).", "Of these, the runs added for the analysis of the shells (methods run: r²SCAN) used 33 vCPU-minutes.", "Of these, the runs added for the analysis of the band edges (methods run: r²SCAN) used 48 vCPU-minutes.", "A calculation may also rest on runs that weren't added for it."]}}